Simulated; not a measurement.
{"formula": "Sr2SnIrO6", "space_group": "P2_1/c", "property": "magnetic ordering temperature, exchange couplings and magnons", "method": {"name": "r²SCAN fit to collinear orders' energies, with a classical Monte Carlo", "program": "The DFT code and UppASD 6.0.2", "known_error": "On insulators in our tests, it came within a quarter of the measured ordering temperature for 8 of 17, and was mostly too high."}, "notes": ["The couplings are from the energies of collinear orders, with the relaxed crystal held. 17 runs were made, in cells of up to 40 atoms. The k-meshes have 36 to 72 points.", "The magnons are from linear spin-wave theory without anisotropy.", "The Curie–Weiss temperature is much rougher than an ordering temperature, and can have the wrong sign where couplings compete.", "A coupling's neighbours are the number of such pairs that an atom of its first site has, on average.", "With the same couplings, quantum spins S would have mean-field and Curie–Weiss temperatures (S + 1)/S times as large as these classical ones.", "The values leave out spin–orbit coupling.", "The remaining notes are on the crystal's structure and ground state.", "The ground state's band edges weren't searched for again with spin–orbit coupling, so its gap with that may be too wide. The ground state's two gaps alone don't show whether spin–orbit coupling has inverted the bands.", "With spin–orbit coupling a gap in r²SCAN is usually too narrow, unless the bands are inverted, so it needn't be nearer the real one than the gap without.", "The magnetic orders were compared without spin–orbit coupling, which is strong on Ir, and can change which is lowest.", "r²SCAN can choose the wrong magnetic order, or give one to a crystal that really has none."], "caution": "Some of these results are doubtful; see the notes after them.", "structure": {"cell": {"a": 5.648, "b": 5.691, "c": 9.754, "beta": 125.1}, "sites": [["Sr", "4e", 0.2568, 0.0312, 0.7506], ["Sn", "2a", 0, 0, 0], ["Ir", "2d", 0.5, 0, 0.5], ["O", "4e", 0.1877, 0.016, 0.2542], ["O", "4e", 0.2493, 0.7089, 0.033], ["O", "4e", 0.3231, 0.2111, 0.036]], "relaxed_in": "r²SCAN", "starting_structure": "a calculated one from the Alexandria database"}, "values": {"neel_temperature_K": 28, "mean_field_temperature_K": 37, "curie_weiss_temperature_K": 6.8, "model_keeps_the_order": true, "magnon_bandwidth_meV": 30, "fastest_magnon_speed_km_per_s": 9.0, "slowest_magnon_speed_km_per_s": 5.2, "mean_spins_with_what_they_induce_μB": {"Ir": 1.0}, "chief_couplings": [{"pair": "Ir–Ir", "distance_Å": 5.65, "neighbours": 4, "spins": "parallel", "J_meV": 1.4}, {"pair": "Ir–Ir", "distance_Å": 5.65, "neighbours": 2, "spins": "opposed", "J_meV": 0.49}, {"pair": "Ir–Ir", "distance_Å": 5.67, "neighbours": 4, "spins": "opposed", "J_meV": -0.14}, {"pair": "Ir–Ir", "distance_Å": 7.98, "neighbours": 2, "spins": "opposed", "J_meV": -0.81}, {"pair": "Ir–Ir", "distance_Å": 8.02, "neighbours": 2, "spins": "opposed", "J_meV": -1.32}]}, "ground_state": {"method": "r²SCAN", "program": "dft", "energy_above_hull_meV_per_atom": 56, "magnetic_order": "antiferromagnetic"}, "notes_on_the_results": {"notes": ["They are fitted to E = −Σ J e·e over pairs of unit vectors, so a positive J favours parallel spins. There are 6 couplings, out to 8.0 Å, which take in those of longer bonds. Of the couplings, 1 is too small to tell from none, and taken as none. The fit has no separate term for one bond within that reach, at 8.02 Å, so its coupling is either missing or taken in by others. The fit misses the energies by 0.25 meV per spin, where those energies span 8.9 meV per spin. So large a misfit could hide weak couplings that matter, so the results are rough.", "All of one atom's couplings add up to: Ir +9.46 meV. In such a sum each counts as positive where it favours this order. In the model, parallel spins lie 3.8 meV per spin above this order, with the structure held.", "In the model this order is stable against every small turn, so no spiral, canting or other order lies lower.", "The remaining notes are on the crystal's structure and ground state.", "Without a U, the gap in r²SCAN of a compound with moments on an open d shell can be several times too narrow."]}, "run_times": {"this_property": ["r²SCAN single point, 17 runs (spin-polarised): from 13 s (20 atoms, 72 k-points) to 29 s (40 atoms, 36 k-points) on 16 vCPUs (AMD EPYC), summing to 6.1 min.", "UppASD, classical Heisenberg Monte Carlo temperature scan with the model's ground state and spin waves (4 spins and 28 couplings per cell, supercells of some thousands of spins): 24 s on 16 vCPUs (AMD EPYC).", "Together these used 1.7 vCPU-hours."]}}